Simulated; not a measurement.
{"series": "recombinative desorption, as the site changes (reaction: H* + H* → H₂(g); crystal: Ge; face: (110); cover of the other sites: H)", "what_changes": "the site", "about": "These values are gathered from the members' own records, and the series may have further members that aren't given here. A pair of members is compared in the methods that have both. The methods disagree on it if two put it in opposite orders, each by more than any stated margin, and it's otherwise too close to tell if one is within that margin. Signs are counted likewise. A percentage is null where the mean size is within the margin. Agreement between methods doesn't show that they're right.", "quantities": [{"quantity": "the barrier from the lowest earlier minimum on the surface to the saddle, in eV", "methods_and_checks": [{"for": ["at two bonded surface atoms (Ge–H and Ge–H)"], "about": "Plane-wave PAW DFT on slabs in the DFT code, with no zero-point terms. A learned potential proposed the structures, r²SCAN+rVV10 converged them, and any other method is a single point on those. This sort of step missed our check against measurements. Against 6 measured barriers to the desorption of H₂ from Si, Ge and diamond, and of HCl and HBr from Ge, with zero-point terms added and the lowest of our mechanisms for each, r²SCAN+rVV10 was off by 0.33 eV on average (15% of their mean size), and too high in 4. On the same structures the error was 0.34 eV (15%) in HSE06-D3(BJ), 0.43 eV (19%) in rev-vdW-DF2, 0.49 eV (21%) in RPBE. Of 8 differences over 0.3 eV between those cases, r²SCAN+rVV10 had the right sign in 8, and was off by 0.63 eV (39%) on average. Most of the references rest on desorption peaks with an assumed prefactor, and are uncertain by about 15%. The largest misses, on diamond, are each for one mechanism. RPBE has no dispersion term, so can put a state that dispersion binds, as it does a large adsorbed molecule, far too high. The methods' agreement is therefore also counted without it. A value “on a cluster” is a hybrid's on the slab, corrected to the named method on a cluster that is cut from it, and so isn't independent of that hybrid's."}, {"for": ["at two top atoms that face each other across a trough (Ge–H and Ge–H)"], "about": "Plane-wave PAW DFT on slabs in the DFT code, with no zero-point terms. A learned potential proposed the structures, r²SCAN+rVV10 converged them, and any other method is a single point on those. This sort of step missed our check against measurements. Against 6 measured barriers to the desorption of H₂ from Si, Ge and diamond, and of HCl and HBr from Ge, with zero-point terms added and the lowest of our mechanisms for each, r²SCAN+rVV10 was off by 0.33 eV on average (15% of their mean size), and too high in 4. On the same structures the error was 0.34 eV (15%) in HSE06-D3(BJ), 0.43 eV (19%) in rev-vdW-DF2, 0.49 eV (21%) in RPBE. Of 8 differences over 0.3 eV between those cases, r²SCAN+rVV10 had the right sign in 8, and was off by 0.63 eV (39%) on average. Most of the references rest on desorption peaks with an assumed prefactor, and are uncertain by about 15%. The largest misses, on diamond, are each for one mechanism. RPBE has no dispersion term, so can put a state that dispersion binds, as it does a large adsorbed molecule, far too high. The methods' agreement is therefore also counted without it."}], "members": [{"member": "at two bonded surface atoms (Ge–H and Ge–H)", "r²SCAN+rVV10": 2.46, "CCSD(T) on a cluster": 2.7, "HSE06-D3(BJ)": 2.52, "rev-vdW-DF2": 2.13, "RPBE": 2.18, "ωB97M-V on a cluster": 2.86}, {"member": "at two top atoms that face each other across a trough (Ge–H and Ge–H)", "r²SCAN+rVV10": 1.73, "HSE06-D3(BJ)": 1.77, "rev-vdW-DF2": 1.47, "RPBE": 1.5}], "agreement": {"margin": 0.03, "all methods but CCSD(T) on a cluster and RPBE and ωB97M-V on a cluster": {"on_each_member's_sign": {"agree": 2, "disagree": 0}, "on_each_pair's_order": {"agree": 1, "disagree": 0}}, "all methods": {"on_each_member's_sign": {"agree": 2, "disagree": 0}, "on_each_pair's_order": {"agree": 1, "disagree": 0}}, "HSE06-D3(BJ) against r²SCAN+rVV10": {"on_each_member's_sign": {"agree": 2, "disagree": 0}, "on_each_pair's_order": {"agree": 1, "disagree": 0}, "mean_difference": 0.05, "mean_absolute_difference_as_percent_of_the_mean_size": 2.4, "mean_absolute_difference_in_changes_between_members_as_percent_of_their_mean_size": 2.7}, "rev-vdW-DF2 against r²SCAN+rVV10": {"on_each_member's_sign": {"agree": 2, "disagree": 0}, "on_each_pair's_order": {"agree": 1, "disagree": 0}, "mean_difference": -0.295, "mean_absolute_difference_as_percent_of_the_mean_size": 14.1, "mean_absolute_difference_in_changes_between_members_as_percent_of_their_mean_size": 9.6}, "RPBE against r²SCAN+rVV10": {"on_each_member's_sign": {"agree": 2, "disagree": 0}, "on_each_pair's_order": {"agree": 1, "disagree": 0}, "mean_difference": -0.255, "mean_absolute_difference_as_percent_of_the_mean_size": 12.2, "mean_absolute_difference_in_changes_between_members_as_percent_of_their_mean_size": 6.8}}}, {"quantity": "the largest rise on the whole way from the reactants to the products, any desorption included, in eV", "methods_and_checks": [{"for": ["at two bonded surface atoms (Ge–H and Ge–H)"], "about": "Plane-wave PAW DFT on slabs in the DFT code, with no zero-point terms. A learned potential proposed the structures, r²SCAN+rVV10 converged them, and any other method is a single point on those. This sort of step missed our check against measurements. Against 6 measured barriers to the desorption of H₂ from Si, Ge and diamond, and of HCl and HBr from Ge, with zero-point terms added and the lowest of our mechanisms for each, r²SCAN+rVV10 was off by 0.33 eV on average (15% of their mean size), and too high in 4. On the same structures the error was 0.34 eV (15%) in HSE06-D3(BJ), 0.43 eV (19%) in rev-vdW-DF2, 0.49 eV (21%) in RPBE. Of 8 differences over 0.3 eV between those cases, r²SCAN+rVV10 had the right sign in 8, and was off by 0.63 eV (39%) on average. Most of the references rest on desorption peaks with an assumed prefactor, and are uncertain by about 15%. The largest misses, on diamond, are each for one mechanism. RPBE has no dispersion term, so can put a state that dispersion binds, as it does a large adsorbed molecule, far too high. The methods' agreement is therefore also counted without it. A value “on a cluster” is a hybrid's on the slab, corrected to the named method on a cluster that is cut from it, and so isn't independent of that hybrid's."}, {"for": ["at two top atoms that face each other across a trough (Ge–H and Ge–H)"], "about": "Plane-wave PAW DFT on slabs in the DFT code, with no zero-point terms. A learned potential proposed the structures, r²SCAN+rVV10 converged them, and any other method is a single point on those. This sort of step missed our check against measurements. Against 6 measured barriers to the desorption of H₂ from Si, Ge and diamond, and of HCl and HBr from Ge, with zero-point terms added and the lowest of our mechanisms for each, r²SCAN+rVV10 was off by 0.33 eV on average (15% of their mean size), and too high in 4. On the same structures the error was 0.34 eV (15%) in HSE06-D3(BJ), 0.43 eV (19%) in rev-vdW-DF2, 0.49 eV (21%) in RPBE. Of 8 differences over 0.3 eV between those cases, r²SCAN+rVV10 had the right sign in 8, and was off by 0.63 eV (39%) on average. Most of the references rest on desorption peaks with an assumed prefactor, and are uncertain by about 15%. The largest misses, on diamond, are each for one mechanism. RPBE has no dispersion term, so can put a state that dispersion binds, as it does a large adsorbed molecule, far too high. The methods' agreement is therefore also counted without it."}], "members": [{"member": "at two bonded surface atoms (Ge–H and Ge–H)", "r²SCAN+rVV10": 2.46, "CCSD(T) on a cluster": 2.7, "HSE06-D3(BJ)": 2.52, "rev-vdW-DF2": 2.13, "RPBE": 2.18, "ωB97M-V on a cluster": 2.86}, {"member": "at two top atoms that face each other across a trough (Ge–H and Ge–H)", "r²SCAN+rVV10": 1.73, "HSE06-D3(BJ)": 1.77, "rev-vdW-DF2": 1.47, "RPBE": 1.5}], "agreement": {"margin": 0.03, "all methods but CCSD(T) on a cluster and RPBE and ωB97M-V on a cluster": {"on_each_member's_sign": {"agree": 2, "disagree": 0}, "on_each_pair's_order": {"agree": 1, "disagree": 0}}, "all methods": {"on_each_member's_sign": {"agree": 2, "disagree": 0}, "on_each_pair's_order": {"agree": 1, "disagree": 0}}, "HSE06-D3(BJ) against r²SCAN+rVV10": {"on_each_member's_sign": {"agree": 2, "disagree": 0}, "on_each_pair's_order": {"agree": 1, "disagree": 0}, "mean_difference": 0.05, "mean_absolute_difference_as_percent_of_the_mean_size": 2.4, "mean_absolute_difference_in_changes_between_members_as_percent_of_their_mean_size": 2.7}, "rev-vdW-DF2 against r²SCAN+rVV10": {"on_each_member's_sign": {"agree": 2, "disagree": 0}, "on_each_pair's_order": {"agree": 1, "disagree": 0}, "mean_difference": -0.295, "mean_absolute_difference_as_percent_of_the_mean_size": 14.1, "mean_absolute_difference_in_changes_between_members_as_percent_of_their_mean_size": 9.6}, "RPBE against r²SCAN+rVV10": {"on_each_member's_sign": {"agree": 2, "disagree": 0}, "on_each_pair's_order": {"agree": 1, "disagree": 0}, "mean_difference": -0.255, "mean_absolute_difference_as_percent_of_the_mean_size": 12.2, "mean_absolute_difference_in_changes_between_members_as_percent_of_their_mean_size": 6.8}}}, {"quantity": "the reaction energy, in eV", "methods_and_checks": [{"for": ["at two bonded surface atoms (Ge–H and Ge–H)"], "about": "Plane-wave PAW DFT on slabs in the DFT code, with no zero-point terms. A learned potential proposed the structures, r²SCAN+rVV10 converged them, and any other method is a single point on those. This sort of step missed our check against measurements. Against 6 measured barriers to the desorption of H₂ from Si, Ge and diamond, and of HCl and HBr from Ge, with zero-point terms added and the lowest of our mechanisms for each, r²SCAN+rVV10 was off by 0.33 eV on average (15% of their mean size), and too high in 4. On the same structures the error was 0.34 eV (15%) in HSE06-D3(BJ), 0.43 eV (19%) in rev-vdW-DF2, 0.49 eV (21%) in RPBE. Of 8 differences over 0.3 eV between those cases, r²SCAN+rVV10 had the right sign in 8, and was off by 0.63 eV (39%) on average. Most of the references rest on desorption peaks with an assumed prefactor, and are uncertain by about 15%. The largest misses, on diamond, are each for one mechanism. RPBE has no dispersion term, so can put a state that dispersion binds, as it does a large adsorbed molecule, far too high. The methods' agreement is therefore also counted without it. A value “on a cluster” is a hybrid's on the slab, corrected to the named method on a cluster that is cut from it, and so isn't independent of that hybrid's."}, {"for": ["at two top atoms that face each other across a trough (Ge–H and Ge–H)"], "about": "Plane-wave PAW DFT on slabs in the DFT code, with no zero-point terms. A learned potential proposed the structures, r²SCAN+rVV10 converged them, and any other method is a single point on those. This sort of step missed our check against measurements. Against 6 measured barriers to the desorption of H₂ from Si, Ge and diamond, and of HCl and HBr from Ge, with zero-point terms added and the lowest of our mechanisms for each, r²SCAN+rVV10 was off by 0.33 eV on average (15% of their mean size), and too high in 4. On the same structures the error was 0.34 eV (15%) in HSE06-D3(BJ), 0.43 eV (19%) in rev-vdW-DF2, 0.49 eV (21%) in RPBE. Of 8 differences over 0.3 eV between those cases, r²SCAN+rVV10 had the right sign in 8, and was off by 0.63 eV (39%) on average. Most of the references rest on desorption peaks with an assumed prefactor, and are uncertain by about 15%. The largest misses, on diamond, are each for one mechanism. RPBE has no dispersion term, so can put a state that dispersion binds, as it does a large adsorbed molecule, far too high. The methods' agreement is therefore also counted without it."}], "members": [{"member": "at two bonded surface atoms (Ge–H and Ge–H)", "r²SCAN+rVV10": 1.39, "CCSD(T) on a cluster": 1.45, "HSE06-D3(BJ)": 1.42, "rev-vdW-DF2": 0.95, "RPBE": 0.83, "ωB97M-V on a cluster": 1.49}, {"member": "at two top atoms that face each other across a trough (Ge–H and Ge–H)", "r²SCAN+rVV10": 1.65, "HSE06-D3(BJ)": 1.74, "rev-vdW-DF2": 1.4, "RPBE": 1.26}], "agreement": {"margin": 0.03, "all methods but CCSD(T) on a cluster and RPBE and ωB97M-V on a cluster": {"on_each_member's_sign": {"agree": 2, "disagree": 0}, "on_each_pair's_order": {"agree": 1, "disagree": 0}}, "all methods": {"on_each_member's_sign": {"agree": 2, "disagree": 0}, "on_each_pair's_order": {"agree": 1, "disagree": 0}}, "HSE06-D3(BJ) against r²SCAN+rVV10": {"on_each_member's_sign": {"agree": 2, "disagree": 0}, "on_each_pair's_order": {"agree": 1, "disagree": 0}, "mean_difference": 0.06, "mean_absolute_difference_as_percent_of_the_mean_size": 3.9, "mean_absolute_difference_in_changes_between_members_as_percent_of_their_mean_size": 23.1}, "rev-vdW-DF2 against r²SCAN+rVV10": {"on_each_member's_sign": {"agree": 2, "disagree": 0}, "on_each_pair's_order": {"agree": 1, "disagree": 0}, "mean_difference": -0.345, "mean_absolute_difference_as_percent_of_the_mean_size": 22.7, "mean_absolute_difference_in_changes_between_members_as_percent_of_their_mean_size": 73.1}, "RPBE against r²SCAN+rVV10": {"on_each_member's_sign": {"agree": 2, "disagree": 0}, "on_each_pair's_order": {"agree": 1, "disagree": 0}, "mean_difference": -0.475, "mean_absolute_difference_as_percent_of_the_mean_size": 31.2, "mean_absolute_difference_in_changes_between_members_as_percent_of_their_mean_size": 65.4}}}]}